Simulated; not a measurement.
{"fragment": "Si3H8", "formula": "Si3H8", "covered_by": "Cl*, 7 in the cell, or 7.2 a nm²", "face": "CsCl-type RuSi(110)", "about": "Part of a network of reactions for the thermal atomic layer deposition of RuSi on itself. The slab was cut from the crystal at rev-vdW-DF2's lattice (a = 2.931 Å), and is 6.3 Å thick, with its lowest 50% of atoms held and Ru and Si outermost. In rev-vdW-DF2 it had the lowest surface energy of 8 endings of 5 low-index faces that aren't polar, each in its smallest cell, at chemical potentials midway between those of the film's equilibria with its two neighbouring solids. In rev-vdW-DF2's tests of this slab with Cl, CO and an adatom, a finer k-mesh than the energies' moved an energy of adsorption by up to 0.03 eV (1.5%), a wider cell (where the site was the same) by 0.02 eV (1.1%), and more held layers by 0.04 eV (2.2%), where the percentages are of those energies' mean size. The film is taken to be this form of the crystal, though it may grow in another, or be amorphous.", "method": "Plane-wave PAW DFT in our DFT code. rev-vdW-DF2 made the structures and vibrations, from starts that learned potentials proposed, and r²SCAN+rVV10, optB88-vdW and RPBE are single points on those structures. optB88-vdW is close kin to rev-vdW-DF2, so their agreement shows little. RPBE has no dispersion, so it binds large fragments too weakly, to the slab and to each other. A star marks what is adsorbed. Energies are electronic, with no zero-point energy unless they say so. PET-MAD ran with D3 dispersion. The slab is Ru32Si32, with its lowest 32 atoms held, in a cell of 0.97 nm² by 25 Å, with a dipole correction. Its k-mesh is 2×2 shifted for structures and 3×3 for energies, which are extrapolated from a Gaussian smearing of 0.2 eV. Each energy had a search for lower electronic states. rev-vdW-DF2's also tested for a magnet, and the other methods have spin only where it found one. In a bond or a structure the slab's atoms are marked (s) and the layer's (l), and z is from the slab's highest atom under the layer alone. Atoms count as bonded within 1.22 times the sum of their covalent radii plus 0.1 Å, and hollows of different stacking aren't told apart. Wavenumbers are with the slab held still, so by the reduced mass the stretch of a bond to one of its atoms is too low, by up to about half where that atom is much the lighter. The layer is held still too, so the stretch of a heavy atom's bond to one of its light atoms can be several times too low. The layer's copies are spectators, and whatever the equation names is added to them. Every structure has that same count, which stay whole on the slab but are arranged anew, and its energy is taken against the layer alone, as its own search arranged it, which needn't be the lowest way. What is added can squeeze the spectators into the rest of a small cell, which can cost more than on a wide face at this coverage. Only a metal atom that is added, bare or in a complex, may bond to spectators, and not if one of its ligands is their like. Any other bond to one counts as another species, and so as another step. Whether such a layer would form, or last at a process's temperature, isn't tested here.", "the_layer_alone_in_rev-vdW-DF2": {"copies_by_their_bonds": {"Cl to 1 Ru and 1 Si": 4, "Cl to 1 Ru": 1, "Cl to 2 Ru and 1 Si": 1, "Cl to 1 Si": 1}}, "known_errors": ["Against 9 binding energies of H, O and small molecules on Ru, Rh and Ir, derived from measurements, the mean absolute error was 0.33 eV (29% of the mean size) in rev-vdW-DF2, 0.49 (43%) in r²SCAN+rVV10, 0.33 (29%) in optB88-vdW and 0.29 (25%) in RPBE. In rev-vdW-DF2, all of them were too strong. RPBE's error is mostly that of NH₃ and two alkanes, which it binds too weakly or not at all. In rev-vdW-DF2, 7 differences between them of over 0.2 eV (0.61 on average) were 25% off, and 100% had the right sign. So rev-vdW-DF2 missed our pass mark (0.2 eV and 25%, with differences under 50% off and 85% right in sign). Trends between faces are barely tested. No measured case had a halogen, a precursor or a large ligand, or was on Mo or a compound.", "That check is of clean faces. Among spectators only two values were checked, water's binding among O on Ru and CO's barrier to burning among O on Rh (with 0.44 of a layer, against the measured 0.5), and the mean absolute error was 0.18 eV (20% of the mean size) in rev-vdW-DF2, 0.33 (37%) in r²SCAN+rVV10, 0.18 (21%) in optB88-vdW and 0.27 (30%) in RPBE. These are too few for a pass.", "A lower arrangement may exist. A fragment that is no step's reactant has seldom had such a start.", "Of 161 random states and tops on covered faces, a search twice as long from another seed found one lower by over 0.1 eV for 29 (18%), by 1.12 eV at most, and only a higher one for 25. It found one for 1 of the 2 that had none.", "In 14 random cases with no spin in the narrower cells, VASP's r²SCAN+rVV10 gave the saddles' heights over their two ends within 0.008 eV of this program's on average (1.0% of their mean size), and 0.04 eV at worst."], "search": "The learned potential PET-MAD relaxed 112 starts, and then 64 changes to the lowest. The starts brought the free molecule down onto the layer or into a hole in it, or took its poses from the clean face, so a lower form may lie behind a barrier. One more had DFT's state on the clean face, held while the spectators settled. Some were set aside, as it broke up (8 starts); a spectator rose out of contact with the slab (5 starts). Another learned potential relaxed the lowest again. DFT relaxed 7 of the proposed structures.", "reaction": "Si3H8(g) → Si3H8*", "its_energy_eV": {"covered": {"rev-vdW-DF2": -2.2, "r²SCAN+rVV10": -2.23, "optB88-vdW": -2.12, "RPBE": -0.41, "range": "1.82 eV, 105% of their mean size (0.11 eV without RPBE)", "signs": "agree"}}, "in_rev-vdW-DF2": {"bonded": "Si to 2 Ru and 1 Si (×2); H to 1 Ru (×4)", "bonded_on_the_clean_face": "Si to 2 Ru (×3); H to 1 Ru (×2)", "bonds_to_the_slab_Å": {"Si5–Si(s)": [2.42], "Si5–Ru(s)": [2.51, 2.51], "H6–Ru(s)": [1.68], "H7–Ru(s)": [1.68], "Si8–Si(s)": [2.41], "Si8–Ru(s)": [2.48, 2.48], "H9–Ru(s)": [1.68], "H10–Ru(s)": [1.68]}, "own_bonds_Å": {"Si1–H2": 1.49, "Si1–H3": 1.49, "Si1–H4": 1.49, "Si1–Si5": 2.36, "Si5–H6": 1.8, "Si5–H7": 1.8, "Si5–Si8": 2.62, "Si8–H9": 1.79, "Si8–H10": 1.79, "Si8–H11": 1.49}, "bader_charge_e": 0.42, "bader_charges_e": {"Si1": 2.22, "Si5": 0.53, "Si8": 1.36}, "work_function_eV": {"the_layer_alone": 5.92, "with_it": 5.29}, "wavenumbers_cm-1": "81 85 172 176 181 188 201 275 326 470 494 498 510 514 517 522 567 600 797 831 854 883 901 905 923 1756 1766 1776 1782 2156 2158 2180 2181", "to_the_nearest_spectators_Å": ["H7–Cl(l) 2.88", "H6–Cl(l) 2.88", "H10–Cl(l) 2.88"]}, "doubts": ["Some of these results are doubtful; see the notes after them."], "notes_on_the_results": {"doubts": ["Si3H8*, with the layer, moves an atom of the slab by about 0.78 Å, so it doesn't simply lie on the face as that was cut.", "On PET-MAD 13 of 112 starts of Si3H8* broke up, so it may split where it reaches the slab, as most of those starts put it in a ready hole in the layer. Its state is only the lowest that stayed whole.", "On PET-MAD 82 of 112 starts of Si3H8* on the clean face broke up, so it may split as it lands. Its state is only the lowest that stayed whole."]}, "run_times": ["a search for a fragment's layers with the learned potential PET-MAD (80 atoms): 1,948 s on 16 vCPUs (AMD EPYC).", "anneals by molecular dynamics, and relaxations with a learned potential, and not DFT (71 atoms): 162 s on one shared H100.", "relaxations with a learned potential, and not DFT, 2 runs (71 to 82 atoms): 1 to 2 s each on one shared H100.", "rev-vdW-DF2 relaxation of a slab in our DFT code, 12 runs (71 to 82 atoms): 51 to 210 s each on 16 vCPUs (AMD EPYC, Intel Xeon).", "rev-vdW-DF2 single point on a slab in our DFT code, with a search for lower electronic states, 5 runs (71 to 82 atoms): 20 to 295 s each on 16 vCPUs (AMD EPYC, Intel Xeon).", "a search for a fragment's poses with the learned potential PET-MAD (75 atoms): 944 s on 16 vCPUs (AMD EPYC).", "a search for a fragment's poses among spectators with the learned potential PET-MAD (82 atoms): 1,217 s on 16 vCPUs (Intel Xeon).", "a search for spectators' places around a held fragment with the learned potential PET-MAD (82 atoms): 194 s on 16 vCPUs (AMD EPYC).", "r²SCAN+rVV10 single point on a slab in our DFT code, with a search for lower electronic states, 3 runs (71 to 82 atoms): 83 to 138 s each on 16 vCPUs (AMD EPYC, Intel Xeon).", "optB88-vdW single point on a slab in our DFT code, with a search for lower electronic states, 3 runs (71 to 82 atoms): 33 to 86 s each on 16 vCPUs (AMD EPYC, Intel Xeon).", "RPBE single point on a slab in our DFT code, with a search for lower electronic states, 3 runs (71 to 82 atoms): 23 to 33 s each on 16 vCPUs (AMD EPYC, Intel Xeon).", "rev-vdW-DF2 force constants of an adsorbate by finite differences in our DFT code, 2 runs (82 atoms): 297 to 384 s each on 16 vCPUs (AMD EPYC).", "rev-vdW-DF2 relaxation with a molecule's height held in our DFT code, with the learned potential PET-MAD choosing the steps, 2 runs (82 atoms): 110 to 128 s each on 16 vCPUs (AMD EPYC)."]}